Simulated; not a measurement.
{"formula": "Ba2OSe", "space_group": "Pnma", "property": "effective masses", "method": {"name": "r²SCAN+rVV10 without spin–orbit coupling or phonons, as the bare bands' conductivity masses, averaged over each edge's carriers at 300 K", "program": "The DFT code and BoltzTraP2 26.3.1", "known_error": "In our tests against HSE06 with spin–orbit coupling, r²SCAN's mean masses were 8% off for the electrons of 12 semiconductors and 13% off for the holes of nine, which were mostly too light."}, "notes": ["A carrier's mass is the harmonic mean over directions.", "The distance to the next band is the least at one k-point, among the states within 0.1 eV of the edge.", "The remaining notes are on the crystal's structure and ground state.", "The gap in r²SCAN+rVV10 is typically 20 to 30% too narrow, by our tests."], "caution": "The crystal's structure or ground state is in some doubt; see the notes after the results.", "structure": {"cell": {"a": 6.814, "b": 4.415, "c": 16.91}, "sites": [["Ba", "4c", 0.1522, 0.25, 0.1927], ["Ba", "4c", 0.2626, 0.25, 0.9195], ["O", "4c", 0.2923, 0.25, 0.3306], ["Se", "4c", 0.2459, 0.25, 0.5691]], "relaxed_in": "r²SCAN+rVV10", "starting_structure": "a calculated one from the Open Quantum Materials Database"}, "values": {"electron_mass_mₑ": 0.48, "electron_masses_by_direction_mₑ": {"along b": 0.38, "along c": 0.49, "along a": 0.63}, "electron_density_of_states_mass_mₑ": 0.46, "effective_density_of_conduction_states_at_300_K_per_cm3": 7.9e+18, "conduction_bottom_at": "Γ", "distance_to_the_next_conduction_band_eV": 0.24, "hole_mass_mₑ": 2.7, "hole_masses_by_direction_mₑ": {"along c": 2.6, "along a": 2.7, "along b": 2.9}, "hole_density_of_states_mass_mₑ": 3.5, "effective_density_of_valence_states_at_300_K_per_cm3": 1.6e+20, "valence_top_at": "Γ", "distance_to_the_next_valence_band_eV": 0.0}, "ground_state": {"method": "r²SCAN+rVV10", "program": "dft", "energy_above_hull_meV_per_atom": 143, "magnetic_order": "none"}, "notes_on_the_results": {"notes": ["The remaining notes are on the crystal's structure and ground state.", "Another structure of this formula, one built by analogy with a form of Ba₂OTe, in space group P4/nmm, lies 114 meV per atom below the crystal."]}, "run_times": {"this_property": ["r²SCAN+rVV10 single point with band energies, 6 runs (16 atoms, 24 k-points): from 12 s (bands at 27 k-points) to 2.3 min (bands at 251 k-points) on 16 vCPUs (Intel Xeon), summing to 4.5 min.", "BoltzTraP2, band interpolation and Boltzmann transport (16 atoms, 12 bands, 489 irreducible k-points): 9 s on 4 vCPUs (Intel Xeon).", "Together these used 73 vCPU-minutes."]}}